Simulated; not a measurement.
{"formula": "Mn2CrGa", "space_group": "P4/mmm", "property": "Bader charges", "method": {"name": "r²SCAN, with Bader's analysis of the density", "program": "our DFT code", "known_error": "In our tests on over 100 crystals, our DFT code's and VASP's mean charges of an element differed by 0.01 e in the median, and by about 0.3 e at most, in perchlorates, where our DFT code's match a calculation with all the electrons."}, "notes": ["A Bader charge is not an oxidation state: in a salt it's usually smaller, and in an alloy it also counts how the atoms share the space.", "Our own script averages the atoms' charges, and gives any maximum of the density on a bond between two like atoms of a non-metal or metalloid to those atoms.", "Electrons between the atoms, as in an electride, count as an atom's unless the density has a maximum there.", "The remaining notes are on the crystal's structure and ground state.", "r²SCAN puts the magnetic metals Cr, Fe and Co too low in energy beside many of their compounds, so one that has been made can seem unstable, most of all where that element is among its competing phases.", "r²SCAN can give a metal moments that are too large, or that the real one lacks, and can choose the wrong order.", "r²SCAN's large moments on Mn made several metals' volumes over 5% too large in our tests."], "values": {"mean_charges_e": {"Mn": 0.15, "Cr": 0.23, "Ga": -0.54}, "mean_basin_volumes_Å3": {"Mn": 13.8, "Cr": 13.5, "Ga": 17.0}}, "structure": {"cell": {"a": 3.129, "c": 5.929}, "sites": [["Mn", "2g", 0, 0, 0.2451], ["Cr", "1c", 0.5, 0.5, 0], ["Ga", "1d", 0.5, 0.5, 0.5]], "relaxed_in": "r²SCAN", "starting_structure": "a calculated one from the Alexandria database"}, "ground_state": {"method": "r²SCAN", "program": "our DFT code", "energy_above_hull_meV_per_atom": 50, "magnetic_order": "ferrimagnetic"}, "notes_on_the_results": {"notes": ["The remaining notes are on the crystal's structure and ground state.", "The crystal lies 50 meV per atom above another structure of this formula, one built by analogy with a form of Mn₂CrAl, in space group Fm-3m."]}, "run_times": {"this_property": ["Our DFT code, r²SCAN single point with Bader charges (4 atoms, 3,584 k-points, spin-polarised): 83 s on 4 vCPUs (Intel Xeon)."]}}